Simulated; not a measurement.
{"formula": "Tl3TiCl7", "space_group": "Cm", "property": "relaxed structure and formation energy", "method": {"name": "r²SCAN+rVV10", "program": "our DFT code"}, "notes": ["A learned potential took the relaxation's first steps, and DFT finished it. No distortion of lower symmetry was looked for, except any that an order of spins or orbitals brings, so the crystal may be unstable against one.", "The values with spin–orbit coupling rest on a further run, with no atom moved. All the others leave it out. In our tests on six compounds, our DFT code and VASP differed by 0.01 eV per atom on average in the coupling's effect on the formation energy.", "The hull is built from a list of measured and predicted phases of these elements, in the same method. Most of those were relaxed by a learned potential and then loosely by DFT, which in a few left the potential's cell as it was.", "In our tests the cohesive energies of 22 transition metals missed by 0.4 eV per atom on average, and a compound carries its elements' errors in proportion.", "Without spin–orbit coupling, which lowers free atoms of Tl, Pb, Bi and Po, the cohesive energy is too high.", "A label such as Tl1 counts that element's sites, in the structure's order.", "Our list of phases has no other structure of this formula, so none was compared.", "The gap of a halide in r²SCAN+rVV10 is typically 25 to 35% too narrow, by our tests."], "caution": "Some of these results are doubtful; see the notes after them.", "structure": {"cell": {"a": 9.54, "b": 9.788, "c": 7.323, "beta": 112.78}, "sites": [["Tl", "2a", 0, 0, 0], ["Tl", "4b", 0.0285, 0.2554, 0.4421], ["Ti", "2a", 0.518, 0, -0.0669], ["Cl", "2a", 0.3756, 0, 0.1293], ["Cl", "2a", 0.6595, 0, 0.7264], ["Cl", "2a", 0.9864, 0, 0.6165], ["Cl", "4b", 0.1834, 0.3295, 0.1264], ["Cl", "4b", 0.3643, 0.1725, 0.7322]], "relaxed_in": "r²SCAN+rVV10", "before_relaxation": {"source": "a calculated one from the Alexandria database", "space_group": "Cm", "cell": {"a": 10.639, "b": 9.633, "c": 7.987, "beta": 118.21}, "sites": [["Tl", "2a", 0, 0, 0], ["Tl", "4b", 0.0127, 0.2797, 0.5257], ["Ti", "2a", 0.4998, 0, 0.0106], ["Cl", "2a", 0.3471, 0, 0.1472], ["Cl", "2a", 0.6565, 0, 0.8701], ["Cl", "2a", 0.9724, 0, 0.6246], ["Cl", "4b", 0.1389, 0.3236, 0.2185], ["Cl", "4b", 0.3594, 0.173, 0.7865]]}}, "values": {"formation_energy_eV_per_atom": -1.52, "energy_above_hull_meV_per_atom": 71, "cohesive_energy_eV_per_atom": 3.44, "band_gap_eV": 1.73, "gap_is_direct": false, "least_direct_gap_eV": 1.79, "density_g_per_cm3": 4.79, "volume_Å3_per_atom": 28.66, "magnetic_order": "none", "formation_energy_with_spin_orbit_eV_per_atom": -1.473, "band_gap_with_spin_orbit_eV": 1.72, "least_direct_gap_with_spin_orbit_eV": 1.78, "dimensions_of_bonding": 3, "is_polar": true, "nearest_neighbours_Å": {"Ti–Cl": 2.33, "Tl–Cl": 2.76}, "neighbours": {"Tl1": "3 Cl (1 at 2.76, 1 at 3.09 and 1 at 3.33 Å) [TlCl₃, flat, with angles of 74, 85 and 158°; 4 more Cl at 3.62 to 3.72 Å]", "Tl2": "7 Cl at 2.91 to 3.31 Å", "Ti": "6 Cl at 2.33 to 2.39 Å [TiCl₆ octahedron]", "Cl1 and Cl2": "1 Ti at 2.33 to 2.39 Å and 3 Tl at 3.09 to 3.33 Å", "Cl3": "3 Tl (1 at 2.76 and 2 at 2.91 Å)", "Cl4 and Cl5": "1 Ti at 2.34 to 2.36 Å and 2 Tl at 3.17 to 3.31 Å"}, "lowest_mixture_of_other_formulas": [{"formula": "Tl2TiCl6", "space_group": "Fm-3m", "share_of_atoms": 0.818, "formation_energy_eV_per_atom": -1.675, "structure_is_from": "our own calculations"}, {"formula": "TlCl", "space_group": "Pm-3m", "share_of_atoms": 0.182, "formation_energy_eV_per_atom": -1.214, "structure_is_from": "the Materials Project"}], "energy_above_that_mixture_meV_per_atom": 71}, "notes_on_the_results": {"notes": ["The crystal's relaxation moved far from the starting structure.", "Through its 3 Cl, Tl1 shares corners with 6 Tl (Tl–Cl–Tl 110 to 119°) and 2 Ti. Through its 7 Cl, Tl2 shares edges with 3 Tl and 2 Ti, and corners with 4 Tl and 2 Ti. Through its 6 Cl, Ti shares edges with 4 Tl, and corners with 6 Tl.", "The crystal's strongest bonds, judged by their lengths, formed layers before its relaxation, and now form a three-dimensional network. A bond that joins them, Tl–Cl, has shortened from 3.69 to 3.31 Å.", "The formation energy is relative to hcp Tl, ω-Ti (lower in r²SCAN+rVV10 than its usual form) and Cl₂ molecules.", "No moments survive from a start with parallel spins.", "The band gap is indirect, from a point near k = (0.66, 0, −0.01) to Γ. The least direct gap lies at Γ. Here k is in the reciprocal axes of the conventional cell."], "on_the_method": {"known_error": "On compounds with a large volume per atom in our tests, it missed measured formation enthalpies by 0.06 eV per atom and volumes by 1.7% on average. Its competing phases and elements may have used any of our builds. Put on one zero, their energies agreed within 0.13 meV per atom in nine of ten, but about one magnetic run in fifty ended in another state."}}, "run_times": {"relaxation_and_ground_state": ["The learned potential PET-MAD, first guess at the structure, which DFT may not use (11 atoms): 14 s on 4 vCPUs (AMD EPYC).", "Our DFT code, r²SCAN+rVV10 single point, 2 runs (11 atoms): 6 s (18 k-points) and 26 s (32 k-points, spin-polarised) on 4 vCPUs.", "Our DFT code, r²SCAN+rVV10 relaxation, 3 runs (11 atoms): from 7 s (36 k-points, 2 steps) to 11 s (32 k-points, 10 steps) on 16 vCPUs, summing to 28 s.", "Our DFT code, r²SCAN+rVV10 single point with band energies, 3 runs (11 atoms, 36 k-points): from 9 s (bands at 58 k-points) to 14 s (bands at 41 k-points) on 16 vCPUs (Intel Xeon), summing to 35 s.", "Our DFT code, r²SCAN+rVV10+SOC single point with band energies (11 atoms, 18 k-points, bands at 10 k-points): 15 s on 16 vCPUs (Intel Xeon).", "Together these used 24 vCPU-minutes."]}}